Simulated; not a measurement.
{"formula": "Na2SO4", "space_group": "Fddd", "property": "relaxed structure and ground state", "method": {"name": "r²SCAN+rVV10", "program": "dft", "in_general": "The crystal is relaxed with density functional theory in a plane-wave PAW code, using r²SCAN+rVV10, with spin. That is r²SCAN, a meta-GGA functional, with the nonlocal rVV10 term for dispersion forces. DFT starts from a learned potential's guess (PET-MAD or PET-OMat) where that lies near the starting structure, and from the starting structure too where the guess goes far. A few collinear magnetic orders are tried wherever a moment survives, and the relaxation keeps the starting symmetry unless such an order lowers it. All this is at 0 K, for perfectly ordered crystals, without zero-point energy, spin–orbit coupling or a Hubbard U."}, "structure": {"origin_choice": 2, "cell": {"a": 5.823, "b": 9.641, "c": 12.211}, "sites": [["Na", "16f", 0.125, 0.4408, 0.125], ["S", "8a", 0.125, 0.125, 0.125], ["O", "32h", 0.022, 0.2841, 0.4436]], "relaxed_in": "r²SCAN+rVV10", "starting_structure": "a measured one from the Crystallography Open Database", "before_relaxation": {"space_group": "Fddd", "origin_choice": 2, "cell": {"a": 5.868, "b": 9.829, "c": 12.302}, "sites": [["Na", "16f", 0.125, 0.4416, 0.125], ["S", "8a", 0.125, 0.125, 0.125], ["O", "32h", 0.0207, 0.2862, 0.4428]]}}, "values": {"volume_Å3_per_atom": 12.24, "density_g_per_cm3": 2.75, "formation_energy_eV_per_atom": -2.009, "cohesive_energy_eV_per_atom": 4.4, "band_gap_eV": 5.93, "least_direct_gap_eV": 5.96, "magnetic_order": "none"}, "measured": ["Measured at an unlisted temperature: a = 5.868 Å, b = 9.829 Å and c = 12.302 Å (Hawthorne and Ferguson, The Canadian Mineralogist 13, 181, 1975; COD 9004092). The relaxed volume is 3.4% smaller. In the measured cell, the relaxed fractional coordinates put every atom within 0.03 Å of its measured place."], "notes_on_the_results": {"notes": ["Relaxed Na₂SO₄: space group Fddd, 14 atoms in the primitive cell, 12.24 Å³ per atom, 2.75 g/cm³", "Neighbours: Na has 6 O (2 at 2.31, 2 at 2.40 and 2 at 2.48 Å). S has 4 O at 1.48 Å. O has 1 S at 1.48 Å and 3 Na (1 at 2.31, 1 at 2.40 and 1 at 2.48 Å). The shortest Na–Na distance is 3.18 Å.", "Formation energy: −2.009 eV per atom, from bcc Na (space group Im-3m), orthorhombic S₈ (space group Fddd) and O₂ molecules.", "Magnetism: no moments survive from a start with parallel spins.", "Band gap (r²SCAN+rVV10): 5.93 eV, indirect, from a point near k = (0, 0.33, 0) to Γ. At their nearest, the two edges' k-points lie 0.22 Å⁻¹ apart. The least direct gap is 5.96 eV, at Γ. Here k is in the reciprocal axes of the conventional cell."]}, "run_times": {"this_calculation": ["r²SCAN+rVV10 single point, 2 runs (14 atoms): 8 s (245 k-points) and 16 s (63 k-points, spin-polarised) on 4 vCPUs (AMD EPYC).", "r²SCAN+rVV10 relaxation (14 atoms, 63 k-points, 5 steps): 17 s on 16 vCPUs (Intel Xeon).", "r²SCAN+rVV10 single point with band energies (14 atoms, 63 k-points, bands at 72 k-points): 6 s on 16 vCPUs (Intel Xeon).", "r²SCAN+rVV10 single point with band energies (14 atoms, 63 k-points, bands at 18 k-points): 6 s on 4 vCPUs (AMD EPYC).", "Together these used 8.1 vCPU-minutes."]}}